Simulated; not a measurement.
{"material": "amorphous SiO₂/largely crystalline HfO₂ with an oxide layer of 75% Sc and 25% Al", "family": "dipole layers between amorphous silica and largely crystalline hafnia", "design": {"dopant": "Sc", "codopant": "Al", "share": 25}, "added_cations_1e14_per_cm2": {"Al": 1.81, "Sc": 5.44}, "method": "Learned potentials made this structure. NEP89 quenched the two films, and PET-MAD relaxed them, and then, with every mass set to 25 u, melted the middle of the stack at 5000 K, held it at 3200 K for 4.5 ps, cooled it to 1400 K in 9 ps and then to 100 K, and relaxed it. r²SCAN at 500 eV (PAW, Γ point, dipole correction) then relaxed it for up to 12 steps, towards 0.12 eV/Å. Atoms tagged 0 stayed where the potentials put them, and those tagged 2 moved as one body. The undoped stacks' and crystalline oxides' values were calculated beforehand in the DFT code, with the same PAW files. A threshold shift is the vacuum step of a blank, which is the same stack with a layer of HfO₂, less this stack's.", "check_against_measurements": "This method missed its check: for six elements, differences between mean shifts were 0.32 V off, where 0.25 was allowed and predicting no change gives 0.44. That supports a large change's direction, and not its size. The other quantities are unchecked. Measured with Al alone, in other stacks: +40 mV for each 10¹⁴/cm² (Suarez-Segovia et al., IEEE Electron Device Letters), and +0.12 V for 0.56 nm of its oxide (Zheng et al., IEEE Transactions on Electron Devices, 2022). Measured with Sc alone, in other stacks: −0.05 V for a whole film of its oxide, with fixed charge taken out (Adachi et al., ECS Transactions 11(4), 157, 2007).", "limits": "There is no silicon channel, gate metal or fixed charge, and the layer was put at the interface by hand. The potentials have no explicit long-range electrostatics. PET-MAD's energies favour large dipoles more than r²SCAN's do, so it probably exaggerates differences between layers. The slab's free faces can set its gap. The melt's height is fixed by an assumed volume for each oxide, which the added thickness mostly repeats.", "note": "This is one small glass. Its step scatters from glass to glass by 0.6 to 1.2 V, depending on the layer, so only the mean of many is a prediction. A state's shares are as the DFT code divides it among the atoms, and another division would give other shares.", "zero_of_the_shifts": "The blank only adds HfO₂ to HfO₂, which should shift nothing, yet its vacuum step lies 0.26 ± 0.05 V from that of the stack with no layer, for an unknown cause. So the zero of these shifts is unsure by about that much, and those from the blank were mostly more negative than the measured ones. This layer's mean shift is negative from the blank and positive from the stack with no layer, so the calculation doesn't show which way it moves a threshold.", "threshold_shift_of_all_cells_V": {"mean": -0.063, "standard_error": 0.067, "cells": 127, "mean_from_the_stack_with_no_layer": 0.198}, "r2SCAN": {"vacuum_step_hafnia_less_silica_eV": -1.245, "slab_gap_eV": 3.687, "highest_filled_state_shares": {"O": 0.96, "Si": 0.01, "Hf": 0.02, "Sc": 0.01, "Al": 0.01}, "lowest_empty_state_shares": {"O": 0.36, "Si": 0.0, "Hf": 0.64, "Sc": 0.0, "Al": 0.0}, "threshold_shift_V": 0.155, "largest_force_left_eV_per_angstrom": 0.058, "dopants": {"Al": {"effective_coordination_number": 3.95, "oxygen_bond_angstrom": 1.76, "share_of_its_oxygens_on_Si": 0.38, "share_of_its_oxygens_on_Hf": 0.62}, "Sc": {"effective_coordination_number": 4.68, "oxygen_bond_angstrom": 2.082, "share_of_its_oxygens_on_Si": 0.36, "share_of_its_oxygens_on_Hf": 0.68}}, "Si_O_Si_bridges": 40, "oxygens_on_one_Si": 15, "O_O_bonds": 0}, "structure_from_the_learned_potentials": {"cell_angstrom": [10.5, 10.5, 29.0], "elements": "O O O Si O O Si Si O O O O O O Si O O Si Si O O O Si O O Si Si Si Si O O O Si Si O O O O O O O O O Si O Si O O O O O O Si Si Si O Si O Si O Si O O Si O Si Si O O O O O O O Hf Hf O O O Hf O O O Hf O Hf Hf O O O O Hf O Hf O O Hf O Hf O Hf O O Hf O Hf O O O O O O Hf O O O O Hf Hf Hf O O O O O Hf O Hf O O O Hf Hf Hf O O Hf O Hf O O O O O Sc Sc O O Sc O O Sc Sc O O Sc O O O Al Al O O O", "tags": "01010100010011000111100111110000001010000111001100110011100000001111001121211112211112222111111121111222212212222111221122211112121121122122112111111111111111111111", "positions_angstrom": [[1.491, 1.993, 8.851], [3.172, 3.087, 10.685], [9.067, 2.102, 5.345], [5.252, 9.937, 13.198], [9.126, 8.83, 7.503], [5.811, 9.221, 14.56], [10.117, 4.784, 8.227], [3.852, 3.66, 6.514], [1.049, 8.034, 7.569], [5.354, 8.552, 9.929], [8.272, 7.332, 5.502], [5.706, 0.946, 8.072], [7.54, 2.081, 9.798], [0.366, 10.185, 8.812], [5.2, 6.271, 7.129], [8.322, 10.027, 5.307], [3.523, 3.583, 8.074], [0.804, 0.814, 9.817], [6.863, 4.847, 14.317], [5.65, 4.703, 15.516], [7.694, 7.617, 10.678], [2.605, 4.09, 5.602], [10.39, 8.672, 8.505], [1.271, 8.836, 12.316], [9.62, 6.148, 11.786], [8.584, 2.117, 11.062], [6.727, 8.893, 10.648], [10.024, 4.659, 11.373], [1.323, 4.971, 5.976], [8.034, 4.657, 5.699], [4.728, 7.453, 6.123], [4.507, 6.543, 8.576], [7.152, 0.854, 8.823], [3.943, 8.838, 6.419], [2.89, 8.203, 10.364], [4.949, 4.838, 6.424], [10.366, 4.706, 9.77], [9.481, 3.463, 7.523], [6.614, 1.457, 5.626], [8.233, 0.871, 7.604], [0.058, 4.29, 5.237], [7.379, 10.044, 9.72], [6.314, 3.473, 13.58], [4.041, 7.983, 9.245], [1.112, 4.947, 7.604], [1.286, 8.006, 5.957], [0.775, 4.07, 12.14], [2.022, 0.329, 10.816], [4.82, 10.1, 5.992], [6.773, 6.34, 7.39], [2.898, 3.079, 13.868], [10.128, 7.964, 9.923], [9.26, 3.594, 5.906], [5.319, 1.043, 6.482], [2.694, 2.952, 9.238], [0.455, 3.876, 16.097], [2.524, 9.33, 11.517], [9.29, 6.03, 7.587], [9.034, 8.709, 5.878], [0.013, 8.662, 5.229], [8.076, 6.075, 6.506], [2.578, 8.879, 5.568], [1.52, 6.485, 5.479], [8.101, 0.973, 5.981], [6.424, 9.41, 12.16], [7.46, 6.817, 17.186], [9.229, 7.618, 11.268], [9.153, 8.586, 12.556], [3.565, 8.89, 7.998], [4.25, 2.17, 6.086], [3.844, 9.686, 12.418], [8.002, 1.338, 12.317], [6.898, 5.44, 23.065], [6.33, 10.371, 19.619], [4.186, 5.677, 23.165], [4.395, 9.401, 19.243], [1.288, 8.32, 16.784], [0.772, 1.364, 13.424], [8.42, 2.178, 17.675], [4.303, 1.774, 23.204], [8.21, 0.326, 23.207], [9.128, 9.552, 14.905], [7.185, 3.941, 19.871], [1.42, 7.584, 18.605], [8.747, 3.671, 11.463], [6.968, 7.368, 22.378], [1.404, 3.633, 21.596], [5.264, 7.39, 23.598], [10.484, 3.558, 23.184], [9.661, 10.41, 18.461], [3.05, 1.368, 15.821], [8.907, 0.443, 16.323], [2.707, 6.075, 17.903], [2.148, 10.248, 16.715], [8.464, 1.314, 20.761], [7.994, 7.506, 18.611], [9.56, 9.148, 23.0], [3.475, 9.907, 21.046], [3.939, 5.723, 19.546], [0.139, 5.97, 17.749], [9.835, 1.94, 19.054], [8.027, 8.126, 23.771], [8.313, 6.25, 21.234], [9.176, 5.177, 22.758], [5.693, 2.024, 21.771], [1.47, 4.112, 17.883], [2.717, 2.184, 22.123], [4.896, 5.464, 21.35], [4.262, 9.975, 17.303], [2.332, 5.09, 22.602], [2.981, 0.066, 23.364], [8.485, 9.081, 21.29], [6.388, 3.946, 21.616], [2.529, 7.07, 20.3], [7.378, 9.868, 17.207], [8.428, 7.186, 15.94], [10.259, 6.837, 23.244], [4.176, 9.004, 22.834], [4.336, 5.944, 16.492], [4.35, 2.925, 15.284], [4.633, 3.725, 23.679], [5.494, 0.085, 23.324], [8.021, 3.364, 22.663], [3.192, 4.022, 16.478], [10.438, 7.369, 19.912], [9.26, 5.768, 19.417], [2.406, 4.235, 19.866], [9.388, 1.869, 22.541], [5.12, 4.798, 18.275], [0.208, 0.42, 23.152], [4.764, 7.542, 19.132], [8.073, 9.46, 19.115], [6.83, 0.184, 21.699], [9.816, 5.559, 15.789], [0.414, 0.757, 16.11], [2.879, 7.418, 23.06], [1.69, 0.288, 21.631], [5.342, 1.021, 13.637], [1.296, 6.895, 21.853], [5.801, 8.838, 21.431], [0.438, 1.833, 20.986], [0.041, 5.181, 21.224], [0.838, 8.864, 21.967], [2.253, 9.51, 18.792], [1.348, 2.303, 15.125], [6.777, 3.535, 17.854], [1.197, 2.144, 18.246], [5.96, 7.105, 16.783], [7.734, 8.164, 14.116], [0.458, 6.642, 14.704], [5.6, 2.151, 16.711], [1.955, 2.551, 12.282], [5.809, 0.164, 16.166], [10.115, 3.939, 19.12], [8.348, 4.522, 14.89], [0.23, 9.899, 13.668], [7.979, 5.285, 17.609], [6.89, 6.34, 13.717], [1.922, 9.443, 14.795], [6.964, 1.842, 13.603], [1.772, 7.698, 15.156], [10.077, 1.498, 10.614], [3.317, 6.932, 15.218], [7.549, 1.242, 15.139]]}, "structure_after_r2SCAN": {"cell_angstrom": [10.5, 10.5, 29.0], "elements": "O O O Si O O Si Si O O O O O O Si O O Si Si O O O Si O O Si Si Si Si O O O Si Si O O O O O O O O O Si O Si O O O O O O Si Si Si O Si O Si O Si O O Si O Si Si O O O O O O O Hf Hf O O O Hf O O O Hf O Hf Hf O O O O Hf O Hf O O Hf O Hf O Hf O O Hf O Hf O O O O O O Hf O O O O Hf Hf Hf O O O O O Hf O Hf O O O Hf Hf Hf O O Hf O Hf O O O O O Sc Sc O O Sc O O Sc Sc O O Sc O O O Al Al O O O", "tags": "01010100010011000111100111110000001010000111001100110011100000001111001121211112211112222111111121111222212212222111221122211112121121122122112111111111111111111111", "positions_angstrom": [[1.491, 1.993, 8.851], [3.122, 3.075, 10.709], [9.067, 2.102, 5.345], [5.206, 9.853, 13.199], [9.126, 8.83, 7.503], [5.759, 9.095, 14.539], [10.117, 4.784, 8.227], [3.852, 3.66, 6.514], [1.049, 8.034, 7.569], [5.341, 8.567, 9.903], [8.272, 7.332, 5.502], [5.706, 0.946, 8.072], [7.528, 2.073, 9.808], [0.368, 10.184, 8.809], [5.2, 6.271, 7.129], [8.322, 10.027, 5.307], [3.523, 3.583, 8.074], [0.798, 0.816, 9.814], [6.764, 4.72, 14.303], [5.496, 4.556, 15.446], [7.662, 7.602, 10.662], [2.605, 4.09, 5.602], [10.39, 8.672, 8.505], [1.181, 8.822, 12.238], [9.59, 6.121, 11.755], [8.569, 2.095, 11.079], [6.71, 8.89, 10.631], [10.009, 4.63, 11.368], [1.323, 4.971, 5.976], [8.034, 4.657, 5.699], [4.728, 7.453, 6.123], [4.507, 6.543, 8.576], [7.152, 0.854, 8.823], [3.943, 8.838, 6.419], [2.87, 8.193, 10.35], [4.949, 4.838, 6.424], [10.366, 4.674, 9.767], [9.481, 3.463, 7.523], [6.614, 1.457, 5.626], [8.233, 0.871, 7.604], [0.058, 4.29, 5.237], [7.382, 10.038, 9.711], [6.292, 3.364, 13.51], [4.03, 7.978, 9.243], [1.112, 4.947, 7.604], [1.286, 8.006, 5.957], [0.735, 4.025, 12.155], [2.017, 0.325, 10.814], [4.82, 10.1, 5.992], [6.773, 6.34, 7.39], [2.806, 2.946, 13.894], [10.095, 7.962, 9.915], [9.26, 3.594, 5.906], [5.319, 1.043, 6.482], [2.698, 2.949, 9.246], [0.338, 3.746, 16.132], [2.477, 9.305, 11.505], [9.29, 6.03, 7.587], [9.034, 8.709, 5.878], [0.013, 8.662, 5.229], [8.076, 6.075, 6.506], [2.578, 8.879, 5.568], [1.52, 6.485, 5.479], [8.101, 0.973, 5.981], [6.374, 9.409, 12.132], [7.3, 6.682, 17.219], [9.197, 7.594, 11.256], [9.09, 8.524, 12.572], [3.565, 8.89, 7.998], [4.25, 2.17, 6.086], [3.783, 9.621, 12.441], [8.001, 1.293, 12.327], [6.766, 5.363, 23.1], [6.232, 10.257, 19.64], [4.054, 5.6, 23.2], [4.286, 9.292, 19.278], [1.199, 8.136, 16.768], [0.706, 1.261, 13.446], [8.31, 2.061, 17.694], [4.17, 1.697, 23.24], [8.078, 0.248, 23.242], [9.063, 9.419, 14.944], [7.034, 3.828, 19.905], [1.295, 7.459, 18.616], [8.725, 3.651, 11.461], [6.835, 7.29, 22.414], [1.272, 3.556, 21.631], [5.132, 7.313, 23.633], [10.352, 3.48, 23.22], [9.539, 10.304, 18.522], [2.979, 1.18, 15.805], [8.834, 0.31, 16.361], [2.603, 5.94, 17.908], [2.086, 10.051, 16.684], [8.333, 1.247, 20.808], [7.812, 7.373, 18.646], [9.428, 9.071, 23.036], [3.321, 9.809, 21.06], [3.825, 5.598, 19.558], [0.021, 5.831, 17.791], [9.698, 1.841, 19.1], [7.894, 8.049, 23.807], [8.181, 6.173, 21.269], [9.044, 5.1, 22.794], [5.561, 1.947, 21.807], [1.341, 3.985, 17.927], [2.584, 2.107, 22.158], [4.764, 5.387, 21.386], [4.205, 9.815, 17.317], [2.2, 5.013, 22.637], [2.849, -0.011, 23.4], [8.353, 9.004, 21.325], [6.256, 3.869, 21.652], [2.36, 6.907, 20.309], [7.301, 9.732, 17.224], [8.292, 7.063, 15.994], [10.127, 6.76, 23.28], [4.043, 8.927, 22.87], [4.182, 5.757, 16.47], [4.25, 2.75, 15.304], [4.501, 3.648, 23.715], [5.362, 0.008, 23.36], [7.889, 3.287, 22.698], [3.066, 3.825, 16.501], [10.266, 7.322, 19.884], [9.121, 5.679, 19.454], [2.283, 4.128, 19.896], [9.255, 1.792, 22.577], [4.989, 4.655, 18.281], [0.076, 0.342, 23.187], [4.631, 7.435, 19.206], [7.965, 9.323, 19.154], [6.698, 0.107, 21.734], [9.677, 5.41, 15.85], [0.359, 0.597, 16.153], [2.747, 7.34, 23.096], [1.557, 0.211, 21.666], [5.301, 0.925, 13.677], [1.164, 6.818, 21.888], [5.668, 8.761, 21.467], [0.31, 1.752, 21.024], [-0.09, 5.116, 21.249], [0.706, 8.787, 22.003], [2.158, 9.362, 18.761], [1.269, 2.171, 15.167], [6.658, 3.398, 17.885], [1.058, 2.044, 18.289], [5.794, 6.927, 16.807], [7.689, 8.036, 14.16], [0.275, 6.494, 14.716], [5.517, 2.004, 16.724], [1.876, 2.468, 12.294], [5.74, 0.014, 16.187], [9.961, 3.83, 19.182], [8.21, 4.379, 14.959], [0.144, 9.796, 13.665], [7.847, 5.158, 17.635], [6.834, 6.219, 13.716], [1.815, 9.255, 14.767], [6.937, 1.744, 13.621], [1.625, 7.512, 15.138], [10.07, 1.493, 10.617], [3.158, 6.723, 15.189], [7.506, 1.118, 15.15]]}, "run_times": ["melt and quench of 2 cells with the learned potential PET-MAD, 64 runs (164 atoms): 2,057 to 5,938 s each on 4 vCPUs (AMD EPYC, Intel Xeon).", "r²SCAN relaxation, 128 runs (164 atoms): 103 to 852 s each on 16 vCPUs (AMD EPYC, Intel Xeon).", "HSE06 single point, 4 runs (164 atoms): 403 to 654 s each on 16 vCPUs (AMD EPYC)."]}